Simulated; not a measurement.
{"formula": "PdAuZn4", "space_group": "C2/m", "property": "Mössbauer parameters", "of": {"nucleus": "197Au"}, "method": {"name": "r²SCAN", "program": "dft", "known_error": "Those of linear gold(I) were 11 to 38% too small, and those of square-planar gold(III) up to 1.9 mm/s off, most of all where the measured one is near zero."}, "notes": ["Spin–orbit coupling is left out, which can move the gradients at and beside Au. In our tests it moved some heavy elements' by next to nothing, and Bi's in Bi₂Se₃ by over half."], "structure": {"cell": {"a": 8.988, "b": 3.426, "c": 6.003, "beta": 109.48}, "sites": [["Pd", "2a", 0, 0, 0], ["Au", "2c", 0, 0, 0.5], ["Zn", "4i", 0.3318, 0, 0.6765], ["Zn", "4i", 0.3328, 0, 0.1569]], "relaxed_in": "r²SCAN", "starting_structure": "a calculated one from the Alexandria database"}, "values": {"sites": {"Au": {"isomer_shift_mm_per_s": null, "quadrupole_splitting_mm_per_s": 1.37, "Vzz_1e21_V_per_m2": 12.9, "asymmetry": 0.17, "Vzz_axis": "along b"}}}, "ground_state": {"method": "r²SCAN", "program": "dft", "energy_above_hull_meV_per_atom": 31, "magnetic_order": "none"}, "notes_on_the_results": {"notes": ["The parameters are for atoms at rest. Velocities are for the γ ray of 77.3 keV. The splitting has the sign of eQVzz, for the ground level's tabulated quadrupole moment Q of +547 mb (Stone, IAEA, INDC(NDS)-0833, 2021).", "At Au the isomer shift comes out as +2.40 mm/s.", "By Löwdin's projections in the DFT code, Au's d orbitals hold 9.78 electrons, and dxy + dx²−y² − (dxz + dyz)/2 − dz² is −0.01, with z along the axis of Vzz. These counts move charge from anions to cations, so they compare only between sites with like neighbours, and to about 0.03 electron. A positive imbalance makes Vzz more positive, but uneven p orbitals, which aren't counted, often outweigh it.", "The isomer shift is against a source in Pt, from the density at the nucleus by a straight line that is fitted to the measured shifts of 12 sites. It misses those by nearly a fifth of their range, so the shift isn't given as a value."]}, "run_times": {"this_property": ["r²SCAN single point with electric field gradients (6 atoms, 4,500 k-points): 92 s on 4 vCPUs (Intel Xeon).", "r²SCAN single point with electric field gradients on a coarser k-mesh as a check (6 atoms, 2,160 k-points): 82 s on 4 vCPUs (Intel Xeon).", "r²SCAN single point (6 atoms, 972 k-points): 30 s on 4 vCPUs (AMD EPYC).", "Together these used 14 vCPU-minutes."]}}